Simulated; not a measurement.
{"formula": "NaAlO2", "space_group": "Pna2_1", "property": "surface energy and band edges", "of": {"face": "(0 1 0)", "termination": "O, with NaAl at 0.32 Å beneath it as cut"}, "method": {"name": "r²SCAN on a slab, with HSE06 for the band edges that are marked so", "program": "dft", "known_error": "In our tests on ten faces, ionisation energies were on average 0.4 eV off in HSE06 and 0.8 in r²SCAN, and up to 1.1 and 1.7 too low (MgO), and seven faces' affinities 0.3 and 0.4 eV off on average, and up to 0.9 and 1.2; the surface energy is untested."}, "notes": ["The band edges are the crystal's own, and leave out the face's states in the gap.", "The cut breaks 7.1 Al–O (1.76 Å) and 7.1 Na–O (2.33 Å) bonds per nm², for the two new faces together.", "The slab is bare and stoichiometric. A learned potential (PET-OMat) chose its cut and starting positions, from which r²SCAN relaxed it, with its middle held. A reconstruction may have been missed.", "The remaining notes are on the crystal's structure and ground state.", "The gap in r²SCAN is typically 20 to 30% too narrow, by our tests."], "structure": {"cell": {"a": 5.388, "b": 7.007, "c": 5.202}, "sites": [["Na", "4a", 0.0674, 0.1227, 0], ["Al", "4a", 0.0621, 0.6259, 0.0174], ["O", "4a", 0.0333, 0.5785, 0.3487], ["O", "4a", 0.1229, 0.1728, 0.4454]], "relaxed_in": "r²SCAN", "starting_structure": "a calculated one from the Materials Project", "slab": {"atoms": 48, "thickness_A": 21.0, "surface_cell": {"a": 5.2, "b": 5.39, "gamma": 90.0}}}, "values": {"surface_energy_J_per_m2": 1.66, "ionisation_energy_eV": 6.62, "electron_affinity_eV": 1.99, "ionisation_energy_hse06_eV": 7.39, "electron_affinity_hse06_eV": 1.71, "gap_at_face_eV": 3.71, "filled_surface_states_above_valence_top_eV": 0.78, "empty_surface_states_below_conduction_bottom_eV": 0.14, "tensile_surface_stress_averaged_over_directions_N_per_m": 0.1, "outer_atoms_move_out_from_slab_middle_A": {"O": -0.05}}, "ground_state": {"method": "r²SCAN", "program": "dft", "energy_above_hull_meV_per_atom": 0, "magnetic_order": "none"}, "notes_on_the_results": {"notes": ["Another cut of this face gives 1.6 J/m²."]}, "run_times": {"this_property": ["The learned potential PET-OMat, first guess at the structure, which DFT may not use (16 atoms): 9 s on 4 vCPUs (AMD EPYC).", "The learned potential PET-OMat, screening and relaxations of candidate slabs, 3 runs (at most 128 atoms): from 61 s (1 face) to 11 min (12 faces) on 16 vCPUs, summing to 15 min.", "r²SCAN relaxation in a fixed cell, 2 runs (cell with vacuum, 6 steps): 49 s (32 atoms, 12 k-points) and 50 s (48 atoms, 8 k-points) on 4 vCPUs (Intel Xeon 6975P-C).", "r²SCAN relaxation in a fixed cell, 6 runs (cell with vacuum): from 12 s (32 atoms, 12 k-points, 4 steps) to 36 s (80 atoms, 8 k-points, 7 steps) on 16 vCPUs (Intel Xeon), summing to 2.2 min.", "r²SCAN single point, 12 runs: from 7 s (16 atoms, 60 k-points) to 77 s (48 atoms, 12 k-points, cell with vacuum) on 4 vCPUs, summing to 5.4 min.", "r²SCAN single point, 3 runs (cell with vacuum): from 21 s (48 atoms, 16 k-points) to 28 s (80 atoms, 12 k-points) on 16 vCPUs (Intel Xeon), summing to 70 s.", "r²SCAN single point with band energies, 4 runs (cell with vacuum): from 36 s (48 atoms, 16 k-points, bands at 28 k-points) to 78 s (80 atoms, 12 k-points, bands at 22 k-points) on 16 vCPUs (Intel Xeon), summing to 3.7 min.", "r²SCAN single point with band energies, 2 runs (16 atoms, bands at 1 k-point): 6 s (36 k-points) and 7 s (32 k-points) on 4 vCPUs (Intel Xeon).", "HSE06 single point with band energies (16 atoms, 36 k-points, bands at 1 k-point): 10 s on 16 vCPUs (AMD EPYC).", "HSE06 single point, 4 runs (cell with vacuum): from 24 s (32 atoms, 9 k-points) to 73 s (48 atoms, 6 k-points) on 16 vCPUs (Intel Xeon), summing to 3.2 min.", "Together these used 7.2 vCPU-hours.", "These runs were for 4 cuts of its faces together."]}}